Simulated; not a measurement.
{"formula": "Ca3Ge", "space_group": "Cmcm", "property": "relaxed structure and formation energy", "method": {"name": "r²SCAN", "program": "dft", "known_error": "On alloys and other crystals with few anions or none in our tests, it missed measured formation enthalpies by 0.05 eV per atom and volumes by 1.5% on average. Its competing phases and elements may have used any of our builds. Put on one zero, their energies agreed within 0.13 meV per atom in nine of ten, but about one magnetic run in fifty ended in another state."}, "notes": ["A learned potential took the relaxation's first steps, and DFT finished it. No distortion of lower symmetry was looked for, except any that an order of spins or orbitals brings, so the crystal may be unstable against one.", "The states at the Fermi level are averaged over about 0.1 eV.", "A label such as Ca1 counts that element's sites, in the structure's order.", "The formation energy is relative to fcc Ca and diamond Ge."], "structure": {"cell": {"a": 4.4, "b": 12.833, "c": 9.259}, "sites": [["Ca", "4c", 0, 0.0753, 0.25], ["Ca", "8f", 0, 0.3499, 0.0654], ["Ge", "4c", 0, 0.7449, 0.25]], "relaxed_in": "r²SCAN", "before_relaxation": {"source": "a calculated one from the Alexandria database", "space_group": "Cmcm", "cell": {"a": 4.431, "b": 12.764, "c": 9.311}, "sites": [["Ca", "4c", 0, 0.0748, 0.25], ["Ca", "8f", 0, 0.3515, 0.0638], ["Ge", "4c", 0, 0.7467, 0.25]]}}, "values": {"formation_energy_eV_per_atom": -0.477, "cohesive_energy_eV_per_atom": 3.01, "band_gap_eV": 0.0, "states_at_fermi_level_per_eV_per_atom": 0.21, "unenhanced_sommerfeld_coefficient_mJ_per_K2_per_mol_of_atoms": 0.49, "density_g_per_cm3": 2.45, "volume_Å3_per_atom": 32.68, "magnetic_order": "ferrimagnetic", "kind_of_order_is_decided_in_this_method": true, "net_moment_μB_per_formula_unit": 0.01, "dimensions_of_bonding": 3, "is_polar": false, "nearest_neighbours_Å": {"Ca–Ge": 3.09}, "neighbours": {"Ca1": "2 Ge at 3.10 Å (91° apart) and 10 Ca (4 at 3.78, 2 at 3.92 and 4 at 4.02 Å)", "Ca2": "3 Ge (2 at 3.09 and 1 at 3.16 Å) and 9 Ca at 3.42 to 4.04 Å", "Ge": "8 Ca (4 at 3.09, 2 at 3.10 and 2 at 3.16 Å)"}, "energy_above_hull_meV_per_atom": null}, "notes_on_the_results": {"notes": ["The energy above the hull has no value, since the competing phases weren't searched for spins that no one atom holds, which could lower them too. Nor were the elements, so the formation energy may be too low. The crystal's state without spin lies at least 81 meV per atom above the hull, by our list of measured and predicted phases in the same method, and perhaps much more.", "The spin density's absolute value adds up to 0.98 μB per formula unit, and the moments within atomic spheres, without their signs, to 0.06. Before it's relaxed, this state lies 15.7 meV per atom below the one without spin. DFT often gives a metal weak moments that the real one lacks, so this one's may not be real.", "It has no gap, as the valence and conduction bands overlap, by at least 0.39 eV."]}, "run_times": {"relaxation_and_ground_state": ["The learned potential PET-MAD, first guess at the structure, which DFT may not use (8 atoms): 14 s on 4 vCPUs (AMD EPYC).", "r²SCAN single point, 6 runs (8 atoms): from 10 s (144 k-points, light settings) to 57 s (144 k-points, spin-polarised, light settings) on 4 vCPUs (AMD EPYC), summing to 2.7 min.", "r²SCAN single point, 4 runs (16 atoms, spin-polarised, light settings): from 15 s (72 k-points) to 23 s (80 k-points) on 16 vCPUs (AMD EPYC), summing to 77 s.", "r²SCAN relaxation, 2 runs (8 atoms): 10 s (144 k-points, 5 steps) and 16 s (400 k-points, 4 steps) on 16 vCPUs (AMD EPYC).", "r²SCAN single point, 15 runs: from 19 s (8 atoms, 96 k-points, light settings) to 2.9 min (16 atoms, 48 k-points, spin-polarised, light settings) on 4 vCPUs (Intel Xeon), summing to 26 min.", "r²SCAN relaxation (8 atoms, 400 k-points, spin-polarised, 6 steps): 7.2 min on 4 vCPUs (Intel Xeon).", "r²SCAN single point with band energies, 3 runs (8 atoms, 400 k-points, spin-polarised): from 1.9 min (bands at 28 k-points) to 4.4 min (bands at 166 k-points) on 4 vCPUs (Intel Xeon), summing to 9.7 min.", "Together these used 3.5 vCPU-hours."]}}